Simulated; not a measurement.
{"formula": "Ba4SbS2", "space_group": "Cmcm", "property": "magnetic moments under pressure", "method": {"name": "r²SCAN+rVV10, from cells of slightly less and more volume with the shape and atoms relaxed, at 0 K", "program": "dft", "known_error": "In our tests of r²SCAN on three strongly magnetic metals, the net moment's fall with pressure was within 12% of the measured one in two of them, but three times too small in YFe₂, and in 29 crystals whose d ln m/d ln V was 1 or more, another meta-GGA found no magnetic order in half, and typically differed by a factor of two in the rest."}, "notes": ["The values leave out spin–orbit coupling.", "The remaining notes are on the crystal's structure and ground state.", "r²SCAN+rVV10 can give a metal moments that are too large, or that the real one lacks, and can choose the wrong order."], "caution": "The crystal's structure or ground state is in some doubt; see the notes after the results.", "structure": {"cell": {"a": 4.71, "b": 14.916, "c": 15.276}, "sites": [["Ba", "4a", 0, 0, 0], ["Ba", "4c", 0, 0.4435, 0.25], ["Ba", "8f", 0, 0.2686, 0.6209], ["Sb", "4c", 0, 0.1143, 0.25], ["S", "8f", 0, 0.3671, 0.0563]], "relaxed_in": "r²SCAN+rVV10", "starting_structure": "a calculated one from the Alexandria database"}, "values": {"log_moment_slope_with_log_volume": 0.15, "hydrostatic_bulk_modulus_GPa": 33.0}, "ground_state": {"method": "r²SCAN+rVV10", "program": "dft", "energy_above_hull_meV_per_atom": 53, "magnetic_order": "ferromagnetic", "kind_of_order_is_decided_in_this_method": false}, "notes_on_the_results": {"notes": ["With 2% less and more volume (steps of 0.02 in ln V), and the shape and atoms relaxed, in the same magnetic order, the pressure changes by +0.68 and −0.64 GPa, which is a bulk modulus of 33.0 GPa. Each 1% of volume changes a by 0.25%, b by 0.39% and c by 0.36%.", "The integral of the spin density's size, which is 0.15 μB per atom, changes by −0.44% when squeezed and by +0.16% when stretched, so d ln m/d ln V is 0.15. The net moment changes by −0.007 and +0.004 μB per formula unit.", "The remaining notes are on the crystal's structure and ground state.", "The magnetic order is undecided, since a rougher run with opposed spins, which are slight within the atomic spheres, ended near or below parallel spins and wasn't followed up.", "The ground state's bands, in r²SCAN+rVV10, touch or overlap only slightly, and that functional can close a real gap."]}, "run_times": {"this_property": ["r²SCAN+rVV10 relaxation in a fixed cell, 6 runs (14 atoms, 192 k-points, spin-polarised): from 25 s (3 steps) to 96 s (4 steps) on 16 vCPUs, summing to 4.7 min."]}}